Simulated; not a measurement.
{"formula": "C7H6N2O2S", "space_group": "Pna2_1", "property": "refractive index and optical absorption", "method": {"name": "r²SCAN+rVV10 by independent particles, moved to HSE06's gap, without excitons, local fields, phonons or spin–orbit coupling", "program": "dft", "known_error": "In our tests on three crystals of molecules or rare-gas atoms the refractive index was 6 to 9% too high, partly because their relaxed cells are denser than the measured ones."}, "notes": ["Local fields, which are strong in a molecule or a molecular ion, would lower the index most along its bonds, and can halve the birefringence, though they hardly changed a carbonate's.", "The onsets rest on HSE06's gap, which is too narrow in such crystals, and leave out excitons, which lower a real edge and so take back much of that error, or reverse it. In our two tests, that gap lay 0.3 and 0.4 eV above the measured edge of absorption."], "caution": "The crystal's structure or ground state is in some doubt; see the notes after the results.", "values": {"refractive_index_at_long_wavelengths": 1.87, "electronic_permittivity": 3.5, "refractive_index_at_589_nm": 1.97, "refractive_index_at_589_nm_by_polarisation": {"along a": 1.94, "along b": 1.93, "along c": 2.05}, "birefringence_at_long_wavelengths": 0.115, "birefringence_at_589_nm": 0.117, "abbe_number": null, "onset_of_direct_absorption_at_1_per_μm_eV": 2.66, "onset_above_band_gap_eV": 0.23, "onset_of_direct_absorption_at_10_per_μm_eV": 3.02, "direct_absorption_at_589_nm_per_μm": 0, "efficiency_of_an_ideal_solar_cell_0.5_μm_thick_by_direct_absorption_percent": 9.0}, "structure": {"cell": {"a": 8.966, "b": 12.33, "c": 7.088}, "sites": [["C", "4a", 0.0183, 0.1885, 0], ["C", "4a", 0.1007, 0.8481, 0.3668], ["C", "4a", 0.1018, 0.8, 0.1888], ["C", "4a", 0.1817, 0.4033, 0.5973], ["C", "4a", 0.1791, 0.4515, 0.7733], ["C", "4a", 0.2121, 0.9245, 0.4051], ["C", "4a", 0.2087, 0.8271, 0.0553], ["H", "4a", 0.0176, 0.7399, 0.156], ["H", "4a", 0.0982, 0.4248, 0.4935], ["H", "4a", 0.0946, 0.5101, 0.8103], ["H", "4a", 0.1595, 0.0789, 0.886], ["H", "4a", 0.2406, 0.1666, 0.0521], ["H", "4a", 0.2059, 0.7889, 0.9177], ["O", "4a", 0.1123, 0.9657, 0.6956], ["O", "4a", 0.1777, 0.5402, 0.1202], ["N", "4a", 0.1485, 0.1414, 0.9786], ["N", "4a", 0.2165, 0.9804, 0.5847], ["S", "4a", 0.0141, 0.7075, 0.6461]], "relaxed_in": "r²SCAN+rVV10", "starting_structure": "a measured one from the Crystallography Open Database"}, "ground_state": {"method": "r²SCAN+rVV10", "program": "dft", "energy_above_hull_meV_per_atom": 387, "magnetic_order": "none"}, "notes_on_the_results": {"notes": ["Every transition is moved up by 0.85 eV, which makes the least direct gap 2.43 eV, as in HSE06. That is also its band gap.", "The transition across r²SCAN+rVV10's least direct gap, at Γ, is forbidden or nearly so: its Kane energy 2|p|²/m is under 0.01 eV. The first transition at that point whose mean Kane energy is 1 eV or more lies 1.58 eV higher.", "Some polarisation reaches 1 per μm at 2.57 eV, and at 2.75 eV all of them do, a spread of 0.18 eV. By axis, it is first reached at 2.75 eV along a, 2.57 eV along b and 2.75 eV along c.", "Up to 9 eV, the mean ε₂, smoothed by 0.1 eV, has 7 peaks, of which the lowest in energy and the most prominent are 1.1 at 3.0 eV, 4.1 at 4.4 eV, 4.9 at 5.0 eV and 4.3 at 6.4 eV.", "The mean index rises by 0.1382 from 656 to 486 nm, for an Abbe number of 7.0, which doesn't count, since the crystal absorbs at or near those wavelengths.", "Sunlight (AM1.5G) offers 7.2 mA/cm² above the band gap of 2.43 eV, of which a film 500 nm thick on a mirror, with no reflection at its front, absorbs 4.6. With only the radiative loss of a perfect absorber with that gap, a film's efficiency would be 9.0%.", "The remaining notes are on the crystal's structure and ground state.", "Its volume ends 6% smaller than in the measured structure from which it began. The calculation leaves out thermal and zero-point expansion.", "In our tests on crystals of molecules, so narrow a gap in r²SCAN+rVV10 was typically 25 to 40% narrower than HSE06's, which may itself be too narrow."]}, "run_times": {"this_property": ["HSE06 single point with band energies (72 atoms, 18 k-points, bands at 6 k-points): 68 s on 32 vCPUs (Intel Xeon).", "r²SCAN+rVV10 single point with independent-particle optics (72 atoms, 24 k-points, 12-point k-mesh for the optics, 307 bands, k·p interpolation between the k-points): 62 s on 16 vCPUs (AMD EPYC).", "r²SCAN+rVV10 single point with independent-particle optics (72 atoms, 24 k-points, 1 k-point for the optics, 95 empty bands): 44 s on 16 vCPUs (AMD EPYC).", "Together these used 65 vCPU-minutes."]}}